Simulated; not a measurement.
{"formula": "Y2MgSe4", "space_group": "Fd-3m", "property": "surface energy and band edges", "of": {"face": "(1 1 1)", "termination": "half a plane of Y, with Mg at 0.84 Å beneath it as cut"}, "method": {"name": "r²SCAN+rVV10 on a slab, with HSE06 for the band edges that are marked so", "program": "dft", "known_error": "In our tests on ten faces, ionisation energies were on average 0.4 eV off in HSE06 and 0.8 in r²SCAN, and up to 1.1 and 1.7 too low (MgO), and seven faces' affinities 0.3 and 0.4 eV off on average, and up to 0.9 and 1.2; the surface energy is untested."}, "notes": ["The band edges are the crystal's own, and leave out the face's states in the gap.", "The cut leaves half of one plane on each side, and a face that ends in a whole plane can have very different values.", "The cut breaks 5.2 Y–Se (2.85 Å) and 3.4 Mg–Se (2.59 Å) bonds per nm², for the two new faces together.", "The slab is bare and stoichiometric. A learned potential (PET-OMat) chose its cut and starting positions, from which r²SCAN+rVV10 relaxed it, with its middle held. A reconstruction may have been missed.", "The remaining notes are on the crystal's structure and ground state.", "The gap in r²SCAN+rVV10 is typically 20 to 30% too narrow, by our tests."], "caution": "Some of these results are doubtful; see the notes after them.", "values": {"surface_energy_J_per_m2": 0.83, "ionisation_energy_eV": 5.2, "electron_affinity_eV": 3.43, "ionisation_energy_hse06_eV": 5.46, "electron_affinity_hse06_eV": 3.29, "gap_at_face_eV": 1.33, "filled_surface_states_above_valence_top_eV": 0.44, "tensile_surface_stress_averaged_over_directions_N_per_m": 0.1, "outer_atoms_move_out_from_slab_middle_A": {"Y": -0.39}}, "structure": {"origin_choice": 2, "cell": {"a": 11.588}, "sites": [["Y", "16c", 0, 0, 0], ["Mg", "8b", 0.375, 0.375, 0.375], ["Se", "32e", 0.2459, 0.2459, 0.2459]], "relaxed_in": "r²SCAN+rVV10", "starting_structure": "a calculated one from the Materials Project", "slab": {"atoms": 84, "thickness_A": 20.1, "surface_cell": {"a": 8.19, "b": 14.19, "gamma": 90.0}}}, "ground_state": {"method": "r²SCAN+rVV10", "program": "dft", "energy_above_hull_meV_per_atom": 7, "magnetic_order": "none"}, "notes_on_the_results": {"notes": ["Relaxing moves Mg atoms by up to 1.7 Å, so the values are of a face that has rearranged, and may no longer end as it was cut.", "The surface stress isn't converged with thickness: a thinner slab gives 0.3 N/m."]}, "run_times": {"this_property": ["The learned potential PET-OMat, first guess at the structure, which DFT may not use (14 atoms): 9 s on 4 vCPUs (AMD EPYC).", "The learned potential PET-OMat, screening and relaxations of candidate slabs, 3 runs (at most 128 atoms): from 56 s (1 face) to 5.3 min (8 faces) on 16 vCPUs, summing to 7.5 min.", "r²SCAN+rVV10 single point, 15 runs: from 22 s (56 atoms, 2 k-points, cell with vacuum) to 9.0 min (84 atoms, 28 k-points, cell with vacuum) on 16 vCPUs, summing to 26 min.", "r²SCAN+rVV10 single point, 3 runs: from 13 s (14 atoms, 36 k-points) to 38 s (28 atoms, 30 k-points) on 4 vCPUs (AMD EPYC), summing to 84 s.", "r²SCAN+rVV10 relaxation in a fixed cell, 6 runs (cell with vacuum): from 46 s (42 atoms, 4 k-points, 6 steps) to 2.2 min (84 atoms, 4 k-points, 8 steps) on 16 vCPUs (AMD EPYC), summing to 8.7 min.", "r²SCAN+rVV10 single point with band energies, 3 runs (6 k-points, cell with vacuum): from 2.8 min (70 atoms, bands at 14 k-points) to 5.2 min (84 atoms, bands at 14 k-points) on 16 vCPUs, summing to 13 min.", "r²SCAN+rVV10 single point with band energies, 2 runs (14 atoms, bands at 1 k-point): 8 s (16 k-points) and 9 s (3×3×3 k-mesh) on 4 vCPUs (AMD EPYC).", "HSE06 single point (14 atoms, 3×3×3 k-mesh): 15 s on 16 vCPUs (AMD EPYC).", "HSE06 single point, 3 runs (cell with vacuum): from 26 min (56 atoms, 2 k-points) to 45 min (42 atoms, 4 k-points) on 16 vCPUs (AMD EPYC), summing to 1.7 h.", "Together these used 42 vCPU-hours.", "These runs were for 4 cuts of its faces together."]}}